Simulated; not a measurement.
{"formula": "TlZnRhF6", "space_group": "Imma", "property": "refractive index and optical absorption", "method": {"name": "r²SCAN by independent particles, moved to HSE06's gap, without excitons, local fields, phonons or spin–orbit coupling", "program": "dft"}, "notes": ["If this gap lies between the filled and the empty d levels of Rh, excitations within that shell can absorb light far below it.", "The onsets share the error of HSE06's gap. In our tests on 13 compounds of Ru, Rh or Os without moments, to which it gave under 2.3 eV, HSE06's gap was always wider than the measured one, by 0.35 eV on average.", "In our tests on five halides of Tl or Pb, HSE06's gap with the coupling was 0.4 to 1.0 eV narrower than the measured one.", "The remaining notes are on the crystal's structure and ground state.", "In our tests on compounds of Rh, Ir, Pd, Pt or Au with oxygen or a halogen, the gap in r²SCAN was typically 30 to 50% narrower than HSE06's, which may itself be too wide."], "caution": "Some of these results are doubtful; see the notes after them.", "structure": {"cell": {"a": 7.261, "b": 7.26, "c": 10.567}, "sites": [["Tl", "4e", 0, 0.25, 0.5745], ["Zn", "4c", 0.25, 0.25, 0.25], ["Rh", "4a", 0, 0, 0], ["F", "4e", 0, 0.25, 0.3185], ["F", "4e", 0, 0.25, 0.9236], ["F", "16j", 0.2038, 0.0501, 0.1189]], "relaxed_in": "r²SCAN", "starting_structure": "a calculated one from the Alexandria database"}, "values": {"refractive_index_at_long_wavelengths": 1.7, "electronic_permittivity": 2.88, "refractive_index_at_589_nm": 1.73, "refractive_index_at_589_nm_by_polarisation": {"along a": 1.71, "along b": 1.77, "along c": 1.69}, "birefringence_at_long_wavelengths": 0.057, "birefringence_at_589_nm": 0.078, "abbe_number": 30, "onset_of_direct_absorption_at_1_per_μm_eV": 3.94, "onset_above_band_gap_eV": 0.31, "onset_of_direct_absorption_at_10_per_μm_eV": 4.27, "direct_absorption_at_589_nm_per_μm": 0, "efficiency_of_an_ideal_solar_cell_0.5_μm_thick_by_direct_absorption_percent": 0.1}, "ground_state": {"method": "r²SCAN", "program": "dft", "energy_above_hull_meV_per_atom": 6, "magnetic_order": "none"}, "notes_on_the_results": {"notes": ["The shift to HSE06's gap, of 1.86 eV, is probably set by d or f levels. It would then be false for the other transitions, and this spectrum far from the real one.", "Every transition is moved up by 1.86 eV, which makes the least direct gap 3.67 eV, as in HSE06. The band gap in HSE06 is 3.63 eV, and without phonons nothing is absorbed between the two.", "The transition across r²SCAN's least direct gap, at Γ, is forbidden or nearly so: its Kane energy 2|p|²/m is under 0.01 eV. No transition at that point up to 3.0 eV higher has a mean Kane energy of 1 eV.", "Some polarisation reaches 1 per μm at 3.92 eV, and at 4.62 eV all of them do, a spread of 0.70 eV. By axis, it is first reached at 4.43 eV along a, 3.92 eV along b and 4.62 eV along c.", "Up to 11 eV, the mean ε₂, smoothed by 0.1 eV, has 5 peaks, of which the lowest in energy and the most prominent are 1.2 at 4.4 eV, 1.1 at 6.2 eV, 4.9 at 8.4 eV and 4.0 at 9.5 eV.", "The shift exceeds the gap that it corrects, so the strength of the absorption near the edge is uncertain. If p, d or f levels of Tl form a band edge, spin–orbit coupling mixes them, which can brighten a weak or forbidden transition, though not one that parity forbids, and can shrink the spread between polarisations."], "on_the_method": {"known_error": "In our test on pyrite, in which so large a shift was set by d levels, this method put the edge of absorption over 1 eV too high."}}, "run_times": {"this_property": ["HSE06 single point with band energies (18 atoms, 48 k-points, bands at 5 k-points): 25 s on 16 vCPUs (AMD EPYC).", "r²SCAN single point with independent-particle optics (18 atoms, 72 k-points, 36-point k-mesh for the optics, 152 bands, k·p interpolation between the k-points): 62 s on 4 vCPUs (Intel Xeon).", "r²SCAN single point with independent-particle optics (18 atoms, 72 k-points, 1 k-point for the optics, 37 empty bands): 21 s on 4 vCPUs (Intel Xeon).", "Together these used 12 vCPU-minutes."]}}